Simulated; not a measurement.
{"formula": "BaSiTe3", "space_group": "P-1", "property": "dielectric response", "method": {"name": "r²SCAN perturbation theory for the field, and r²SCAN+rVV10 finite displacements for the vibrations, at 0 K", "program": "dft", "known_error": "In our tests against measurements, in r²SCAN, electronic permittivities of main-group and closed-shell compounds were typically 4% too high (65 crystals), and static ones from 20 to 40 were 16% off (20, mostly measured at room temperature)."}, "notes": ["In our tests on crystals that have gaps under 1.5 eV and no Pb or Bi, the electronic permittivity was up to 40% off.", "The indices and the reflectance, at normal incidence, hold well below the gap and above the vibrations, and the polarisability is by Clausius and Mossotti's relation. A single permittivity is a mean over directions, and the single index and the reflectance follow from the mean electronic permittivity. The principal indices are listed lowest first, and the birefringence is their spread.", "Tensors have x along a and y in the plane of a and b, and a Born tensor is that of the atom at its site's listed position, with a row for each direction of the field. An element's sites are numbered in the structure's order.", "The listed frequencies are harmonic, at Γ and transverse, with each degenerate set given once. Stability away from Γ wasn't calculated.", "The values leave out spin–orbit coupling.", "The remaining notes are on the crystal's structure and ground state.", "Without spin–orbit coupling, a narrow gap in r²SCAN+rVV10 of a compound of Sb, Te, Hg or Tl can be too wide as well as too narrow.", "With spin–orbit coupling a gap in r²SCAN+rVV10 is usually too narrow, so it needn't be nearer the real one than the gap without."], "caution": "Some of these results are doubtful; see the notes after them.", "values": {"static_permittivity": 24.4, "electronic_permittivity": 7.66, "ionic_permittivity": 16.7, "refractive_index": 2.77, "principal_refractive_indices": [2.568, 2.82, 2.906], "birefringence": 0.338, "reflectance_below_the_gap": 0.22, "electronic_polarisability_Å3_per_formula_unit": 29.3, "static_permittivity_tensor": [[10.5, -1.0, -0.8], [-1.0, 48.1, 5.1], [-0.8, 5.1, 14.5]], "electronic_permittivity_tensor": [[6.84, -0.24, -0.49], [-0.24, 8.4, -0.04], [-0.49, -0.04, 7.74]], "born_charges_e": [{"site": "Ba", "mean": 2.92, "tensor": [[2.97, 0.11, 0.03], [-0.11, 2.75, -0.1], [-0.06, -0.15, 3.04]]}, {"site": "Si", "mean": 2.27, "tensor": [[1.36, -0.83, -0.41], [-0.74, 2.62, -0.7], [-0.56, -0.6, 2.81]]}, {"site": "Te1", "mean": -1.08, "tensor": [[-0.55, 0.07, -0.36], [-0.31, -1.21, 0.44], [-0.42, 0.4, -1.47]]}, {"site": "Te2", "mean": -2.08, "tensor": [[-1.91, 0.18, 0.7], [0.18, -1.57, 0.11], [0.92, 0.06, -2.78]]}, {"site": "Te3", "mean": -2.03, "tensor": [[-1.88, 0.48, 0.04], [0.98, -2.6, 0.25], [0.12, 0.28, -1.6]]}], "infrared_active_frequencies_cm-1": [18, 57, 63, 68, 74, 80, 96, 102, 155, 336, 355, 385], "permittivity_that_each_adds": [12.3, 0.97, 0.45, 0.02, 0.66, 0.84, 0.55, 0.25, 0.02, 0.36, 0.05, 0.21], "other_optical_frequencies_cm-1": [27, 40, 49, 57, 70, 72, 78, 90, 97, 102, 116, 162, 290, 376, 385], "highest_polar_longitudinal_frequency_cm-1": 400}, "structure": {"cell": {"a": 5.687, "b": 7.865, "c": 8.111, "alpha": 79.79, "beta": 86.97, "gamma": 88.45}, "sites": [["Ba", "2i", 0.2344, 0.1646, 0.182], ["Si", "2i", 0.0003, 0.3271, 0.6556], ["Te", "2i", 0.2243, 0.608, 0.615], ["Te", "2i", 0.2399, 0.7026, 0.0779], ["Te", "2i", 0.2644, 0.0784, 0.6337]], "relaxed_in": "r²SCAN+rVV10", "starting_structure": "a calculated one from the Alexandria database"}, "ground_state": {"method": "r²SCAN+rVV10", "program": "dft", "energy_above_hull_meV_per_atom": 65, "magnetic_order": "none"}, "notes_on_the_results": {"notes": ["The least direct gap is only 1.20 eV in r²SCAN+rVV10, whose gaps are usually too narrow, so the electronic permittivity and the figures that grow with it may be too large. In our tests r²SCAN's ε∞ was 7% above measurement in GaAs, but 29% in Cu₂O, whose band edge has d states.", "Of the 16.7 that the ions add to the mean permittivity, 12.3 comes from the vibration at 18 cm⁻¹ (kinetic energy 72% Te and 28% Ba). The polar vibrations' mean frequency, weighted by what each adds and taken over inverse squares, is 21 cm⁻¹.", "The lowest optical vibration's kinetic energy is 72% Te and 28% Ba, and the highest one's 92% Si.", "The lowest frequency is too near zero to tell whether the crystal would distort, since for such a vibration a real one under 20 cm⁻¹ can't be told from an imaginary one.", "The structure's symmetry forbids piezoelectricity."]}, "run_times": {"this_property": ["r²SCAN+rVV10 finite-difference Γ-point phonons with their ground state, 2 runs (10 atoms): 2.4 min (64 k-points) and 9.0 min (270 k-points) on 16 vCPUs (AMD EPYC).", "r²SCAN DFPT permittivity and Born charges with their ground state (10 atoms, 64 k-points, further k-points of its own for the field's response): 1.9 min on 16 vCPUs (AMD EPYC).", "Together these used 3.5 vCPU-hours."]}}